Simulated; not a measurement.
{"series": "Permittivity and gap: perovskite SmMO₃, stress-free", "what_changes": "M", "about": "These values are gathered from the members' own records, and the series may have further members that aren't given here. A pair of members is compared in the methods that have both. The methods disagree on it if two put it in opposite orders, each by more than any stated margin, and it's otherwise too close to tell if one is within that margin. Signs are counted likewise. A percentage is null where the mean size is within the margin. Agreement between methods doesn't show that they're right.", "quantities": [{"quantity": "1000 over the mean static permittivity", "methods_and_checks": ["DFT in VASP at 0 K, in small ordered cells, from structures that the learned potential PET-MAD proposed. Each functional has its own relaxations. A ferroelectric cell's permittivity is that of one frozen domain. So a dopant or strain that makes it more polar can lower it here, and yet raise it at room temperature, by bringing the Curie point nearer. No such permittivity has a check against measurements. Of the checks against measurements that bear on such cells, r²SCAN+rVV10 passed 2 and missed none, as the members' records say."], "members": [{"member": "Al", "r²SCAN+rVV10": 50.7, "PBEsol": 52.3, "LDA": 54.2}, {"member": "Sc", "r²SCAN+rVV10": 41.7, "PBEsol": 39.7, "LDA": 42.3}], "agreement": {"margin": 0.6, "all methods": {"on_each_member's_sign": {"agree": 2, "disagree": 0}, "on_each_pair's_order": {"agree": 1, "disagree": 0}}, "PBEsol against r²SCAN+rVV10": {"on_each_member's_sign": {"agree": 2, "disagree": 0}, "on_each_pair's_order": {"agree": 1, "disagree": 0}, "mean_difference": -0.2, "mean_absolute_difference_as_percent_of_the_mean_size": 3.9, "mean_absolute_difference_in_changes_between_members_as_percent_of_their_mean_size": 40.0}, "LDA against r²SCAN+rVV10": {"on_each_member's_sign": {"agree": 2, "disagree": 0}, "on_each_pair's_order": {"agree": 1, "disagree": 0}, "mean_difference": 2.05, "mean_absolute_difference_as_percent_of_the_mean_size": 4.4, "mean_absolute_difference_in_changes_between_members_as_percent_of_their_mean_size": 32.2}}}, {"quantity": "the permittivity between fields of ±1 MV/cm along the most polarisable axis", "methods_and_checks": ["DFT in VASP at 0 K, in small ordered cells, from structures that the learned potential PET-MAD proposed. Each functional has its own relaxations. For such cells it has no check against measurements."], "members": [{"member": "Al", "r²SCAN+rVV10": 20.4, "PBEsol": 19.6, "LDA": 18.9}, {"member": "Sc", "r²SCAN+rVV10": 24.7, "PBEsol": 26.3, "LDA": 24.3}], "agreement": {"margin": 0.7, "all methods": {"on_each_member's_sign": {"agree": 2, "disagree": 0}, "on_each_pair's_order": {"agree": 1, "disagree": 0}}, "PBEsol against r²SCAN+rVV10": {"on_each_member's_sign": {"agree": 2, "disagree": 0}, "on_each_pair's_order": {"agree": 1, "disagree": 0}, "mean_difference": 0.4, "mean_absolute_difference_as_percent_of_the_mean_size": 5.3, "mean_absolute_difference_in_changes_between_members_as_percent_of_their_mean_size": 55.8}, "LDA against r²SCAN+rVV10": {"on_each_member's_sign": {"agree": 2, "disagree": 0}, "on_each_pair's_order": {"agree": 1, "disagree": 0}, "mean_difference": -0.95, "mean_absolute_difference_as_percent_of_the_mean_size": 4.2, "mean_absolute_difference_in_changes_between_members_as_percent_of_their_mean_size": 25.6}}}, {"quantity": "the gap, in eV", "methods_and_checks": ["DFT in VASP at 0 K, in small ordered cells, from structures that the learned potential PET-MAD proposed. Each functional has its own relaxations, but for the hybrids and any G₀W₀, which are on the r²SCAN+rVV10 structures. Of the checks against measurements that bear on such cells, HSE06 passed 1 and missed none, as the members' records say."], "members": [{"member": "Al", "r²SCAN+rVV10": 4.99, "PBEsol": 4.73, "LDA": 4.63, "HSE06": 5.98, "dielectric-dependent hybrid": 6.5}, {"member": "Sc", "r²SCAN+rVV10": 4.98, "PBEsol": 4.43, "LDA": 4.41, "HSE06": 6.25, "dielectric-dependent hybrid": 6.53}], "agreement": {"margin": 0.02, "all methods": {"on_each_member's_sign": {"agree": 2, "disagree": 0}, "on_each_pair's_order": {"agree": 0, "disagree": 1}}, "PBEsol against r²SCAN+rVV10": {"on_each_member's_sign": {"agree": 2, "disagree": 0}, "on_each_pair's_order": {"agree": 0, "disagree": 0, "too_close_to_tell": 1}, "mean_difference": -0.405, "mean_absolute_difference_as_percent_of_the_mean_size": 8.1, "mean_absolute_difference_in_changes_between_members_as_percent_of_their_mean_size": null}, "LDA against r²SCAN+rVV10": {"on_each_member's_sign": {"agree": 2, "disagree": 0}, "on_each_pair's_order": {"agree": 0, "disagree": 0, "too_close_to_tell": 1}, "mean_difference": -0.465, "mean_absolute_difference_as_percent_of_the_mean_size": 9.3, "mean_absolute_difference_in_changes_between_members_as_percent_of_their_mean_size": null}, "HSE06 against r²SCAN+rVV10": {"on_each_member's_sign": {"agree": 2, "disagree": 0}, "on_each_pair's_order": {"agree": 0, "disagree": 0, "too_close_to_tell": 1}, "mean_difference": 1.13, "mean_absolute_difference_as_percent_of_the_mean_size": 22.7, "mean_absolute_difference_in_changes_between_members_as_percent_of_their_mean_size": null}, "dielectric-dependent hybrid against r²SCAN+rVV10": {"on_each_member's_sign": {"agree": 2, "disagree": 0}, "on_each_pair's_order": {"agree": 0, "disagree": 0, "too_close_to_tell": 1}, "mean_difference": 1.53, "mean_absolute_difference_as_percent_of_the_mean_size": 30.7, "mean_absolute_difference_in_changes_between_members_as_percent_of_their_mean_size": null}}}]}